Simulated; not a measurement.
{"formula": "K3LiMn2Cl9", "space_group": "P-3m1", "property": "orbital make-up of the electronic states", "method": {"name": "r²SCAN+U (U = 1.7 eV on Mn), with Löwdin's projections of the states", "program": "our DFT code", "known_error": "In our tests on eleven compounds of Cr to Ni, VASP's U, which acts on other orbitals than our DFT code's, gave the d states 1 to 9 points more of the valence edge, in one made the lowest empty state another band's, and moved the d states' centre up by up to 0.4 eV and the anion's p down by up to 0.6 in the five where those were compared, while another choice of orbitals often changes a share by 10 to 60% of itself."}, "notes": ["Our DFT code projects the states on free atoms' orbitals, made orthogonal by Löwdin's method, and our own script averages over energy, so counts and shares are approximate.", "A shell's centre is the mean energy of the middle 80% of its filled states, over all its element's atoms, and its marks are the means around their 10% and 90% points. Its count includes its share of the bonds, so a formally empty shell has one too.", "Energies are from the Fermi level, and states are counted down to −12 eV, or −17 for K 3p and Cl 3p. A shell may have gaps between its marks, so its centre is a mean and needn't be a level. Weight in a distant band can pull a mark far out, and the centre too.", "The U lowers the filled states of the shell that it acts on and raises the empty ones, so these figures depend on its size.", "Densities of states are of both spins, and are converged to about 5%, except beside narrow peaks and in dips. Those at the Fermi level are averaged over about 0.1 eV, so beside a steep edge they take in its tail.", "The empty d shell of K isn't projected on, though those of Ca, Sr and Ba are. So the other atoms' figures take in part of that weight, and can read up to about a fifth higher than they would beside one of those three.", "The rest of the states lies in shells that aren't named, such as most elements' outer s, or in no orbital, as between the atoms. Most metals' empty p shells aren't projected on, so their neighbours' counts and shares take in part of that weight.", "The remaining notes are on the crystal's structure and ground state.", "r²SCAN+U can choose the wrong magnetic order, or give one to a crystal that really has none."], "caution": "The crystal's structure or ground state is in some doubt; see the notes after the results.", "values": {"filled_shells": {"K 3p": {"electrons_per_atom": 6.0, "centre_eV": -12.52, "lower_mark_eV": -12.6, "upper_mark_eV": -12.5}, "Mn 3d": {"electrons_per_atom": 5.1, "centre_eV": -3.72, "lower_mark_eV": -4.8, "upper_mark_eV": -1.5}, "Cl 3p": {"electrons_per_atom": 5.7, "centre_eV": -2.36, "lower_mark_eV": -4.2, "upper_mark_eV": -1.2}}, "states_at_the_fermi_level_per_eV_per_atom": 0.14, "mean_states_per_eV_per_atom_in_ranges_from_the_fermi_level": {"−1.5 to 0 eV": 0.55, "−0.3 to 0 eV": 0.093, "0 to 0.3 eV": 0.22, "0 to 1.5 eV": 0.044}, "shares_at_the_fermi_level_percent": {"Cl 3p": 64, "Mn 3d": 34, "the rest": 2}, "states_at_the_fermi_level_per_eV_per_atom_of_its_element": {"Mn 3d": 0.34, "Cl 3p": 0.14}}, "structure": {"cell": {"a": 6.983, "c": 8.607}, "sites": [["K", "1a", 0, 0, 0], ["K", "2d", "1/3", "2/3", 0.3492], ["Li", "1b", 0, 0, 0.5], ["Mn", "2d", "1/3", "2/3", 0.827], ["Cl", "3e", 0.5, 0, 0], ["Cl", "6i", 0.1679, 0.8321, 0.6731]], "relaxed_in": "r²SCAN+U (U = 1.7 eV on Mn)", "starting_structure": "a calculated one from the Alexandria database"}, "ground_state": {"method": "r²SCAN+U", "program": "our DFT code", "energy_above_hull_meV_per_atom": 18, "magnetic_order": "ferromagnetic"}, "notes_on_the_results": {"notes": ["Within 1.5 eV of the Fermi level the density of states, per eV and atom and averaged over about 0.1 eV, is highest (1.75) at the lower end of that range. Within 1.5 eV of the Fermi level it is lowest (0.000) at the upper end of that range.", "The remaining notes are on the crystal's structure and ground state.", "The electrons with a U may settle in several states, and this is the lowest that a search found in this cell.", "The ground state's Fermi level lies about 0.3 eV below a gap of about 3.1 eV, with 1 hole between them for every 15 atoms.", "The crystal comes out as a metal with its U, which suits insulators: a U favours moments, and an order of charges or orbitals that would open a gap can be missed."]}, "run_times": {"this_property": ["Our DFT code, r²SCAN+U single point with density of states (15 atoms, 144 k-points, 968-point k-mesh for the density of states, spin-polarised): 89 s on 16 vCPUs (Intel Xeon)."]}}